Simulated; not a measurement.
{"formula": "KLi2LaBr6", "space_group": "R3", "property": "band gap", "method": {"name": "HSE06, without phonons or spin–orbit coupling, but for the values that name the coupling", "program": "dft"}, "notes": ["HSE06's band edges were sought on its k-mesh, at points where the ground state's bands lie at or near their edges, and where its own levels pointed to a narrower gap. So a place that symmetry doesn't fix is usually taken from those bands, and is only rough.", "The change that spin–orbit coupling makes to the gap is from HSE06 made self-consistent with it.", "Coordinates of k are in the reciprocal axes of the conventional cell."], "structure": {"cell": {"a": 7.303, "c": 19.095}, "sites": [["K", "3a", 0, 0, 0], ["Li", "3a", 0, 0, 0.2156], ["Li", "3a", 0, 0, 0.7211], ["La", "3a", 0, 0, 0.5202], ["Br", "9b", -0.0008, 0.3743, 0.4617], ["Br", "9b", 0.087, 0.7485, 0.2929]], "relaxed_in": "r²SCAN+rVV10", "starting_structure": "a calculated one from the Alexandria database"}, "values": {"band_gap_eV": 5.53, "gap_type": "indirect, but nearly direct", "valence_top_at": "Γ", "conduction_bottom_at": "near k = (0.25, 0.25, 0)", "least_direct_gap_eV": 5.54, "least_direct_gap_at": "Γ", "band_gap_with_spin_orbit_eV": 5.34, "gap_type_with_spin_orbit": "indirect", "least_direct_gap_with_spin_orbit_eV": 5.38}, "ground_state": {"method": "r²SCAN+rVV10", "program": "dft", "energy_above_hull_meV_per_atom": 65, "band_gap_eV": 4.17, "magnetic_order": "none"}, "notes_on_the_results": {"on_the_method": {"known_error": "In our tests on ten ionic halides to which it gave 4 to 6 eV, HSE06 was 1.1 to 2.6 eV narrower than the measured band gap."}}, "run_times": {"this_property": ["HSE06 single point with band energies (10 atoms, 16 k-points, bands at 2 k-points): 19 s on 16 vCPUs (Intel Xeon).", "r²SCAN+SOC single point with band energies (10 atoms, 25 k-points, with a search for the band edges over many further k-points): 14 s on 16 vCPUs (Intel Xeon).", "HSE06+SOC single point with band energies (10 atoms, 16 k-points, bands at 2 k-points): 3.8 min on 16 vCPUs (Intel Xeon).", "r²SCAN single point, 2 runs (10 atoms): 10 s (50 k-points) and 17 s (5×5×5 k-mesh) on 4 vCPUs (Intel Xeon).", "r²SCAN single point with band energies, 2 runs (10 atoms, 50 k-points): 12 s (bands at 6 k-points) and 34 s (bands at 40 k-points) on 4 vCPUs (Intel Xeon).", "Together these used 74 vCPU-minutes."]}}